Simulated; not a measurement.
{"fragment": "SiH4", "formula": "SiH4", "covered_by": "(EtCp)*, 5 in the cell, or 3.4 a nm²", "abbreviations": {"EtCp": "ethylcyclopentadienyl, C7H9"}, "face": "CoSi₂(111)", "about": "Part of a network of reactions for the thermal atomic layer deposition of CoSi2 on itself. The slab was cut from the crystal at rev-vdW-DF2's lattice (a = 5.349 Å), and is 10.7 Å thick, with its lowest 50% of atoms held and Si outermost. In rev-vdW-DF2 it had the lowest surface energy of 18 endings of 9 low-index faces that aren't polar, each in its smallest cell, at chemical potentials midway between those of the film's equilibria with its two neighbouring solids. In rev-vdW-DF2's tests of this slab with Cl, CO and an adatom, a finer k-mesh than the energies' moved an energy of adsorption by up to 0.02 eV (1.6%), a wider cell (where the site was the same) by 0.01 eV (1.2%), and more held layers by 0.09 eV (7.5%), where the percentages are of those energies' mean size.", "method": "Plane-wave PAW DFT in our DFT code. rev-vdW-DF2 made the structures and vibrations, from starts that learned potentials proposed, and r²SCAN+rVV10, optB88-vdW and RPBE are single points on those structures. optB88-vdW is close kin to rev-vdW-DF2, so their agreement shows little. RPBE has no dispersion, so it binds large fragments too weakly, to the slab and to each other. A star marks what is adsorbed. Energies are electronic, with no zero-point energy unless they say so. PET-MAD ran with D3 dispersion. The slab is Co48Si96, with its lowest 72 atoms held, in a cell of 1.49 nm² by 30 Å, with a dipole correction. Its k-mesh is 2×2 shifted for structures and 3×3 shifted for energies, which are extrapolated from a Gaussian smearing of 0.2 eV. Each energy had a search for lower electronic states. rev-vdW-DF2's also tested for a magnet, and the other methods have spin only where it found one. In a bond or a structure the slab's atoms are marked (s) and the layer's (l), and z is from the slab's highest atom under the layer alone. Atoms count as bonded within 1.22 times the sum of their covalent radii plus 0.1 Å, and hollows of different stacking aren't told apart. Wavenumbers are with the slab held still, so by the reduced mass the stretch of a bond to one of its atoms is too low, by up to about half where that atom is much the lighter. The layer is held still too, so the stretch of a heavy atom's bond to one of its light atoms can be several times too low. The layer's copies are spectators, and whatever the equation names is added to them. Every structure has that same count, which stay whole on the slab but are arranged anew, and its energy is taken against the layer alone, as its own search arranged it, which needn't be the lowest way. What is added can squeeze the spectators into the rest of a small cell, which can cost more than on a wide face at this coverage. Only a metal atom that is added, bare or in a complex, may bond to spectators, and not if one of its ligands is their like. Any other bond to one counts as another species, and so as another step. Whether such a layer would form, or last at a process's temperature, isn't tested here.", "the_layer_alone_in_rev-vdW-DF2": {"copies_by_their_bonds": {"C to 1 Co and 1 Si (×2); C to 1 Si": 1, "C to 1 Co and 1 Si; C to 1 Si (×2)": 1, "C to 1 Co; C to 1 Co and 1 Si; C to 1 Si": 1, "C to 1 Co; C to 1 Si (×2)": 1, "C to 1 Si": 1}}, "known_errors": ["Against 9 binding energies of H, O and small molecules on Ru, Rh and Ir, derived from measurements, the mean absolute error was 0.33 eV (29% of the mean size) in rev-vdW-DF2, 0.49 (43%) in r²SCAN+rVV10, 0.33 (29%) in optB88-vdW and 0.29 (25%) in RPBE. In rev-vdW-DF2, all of them were too strong. RPBE's error is mostly that of NH₃ and two alkanes, which it binds too weakly or not at all. In rev-vdW-DF2, 7 differences between them of over 0.2 eV (0.61 on average) were 25% off, and 100% had the right sign. So rev-vdW-DF2 missed our pass mark (0.2 eV and 25%, with differences under 50% off and 85% right in sign). Trends between faces are barely tested. No measured case had a halogen, a precursor or a large ligand, or was on Mo or a compound.", "That check is of clean faces. Among spectators only two values were checked, water's binding among O on Ru and CO's barrier to burning among O on Rh (with 0.44 of a layer, against the measured 0.5), and the mean absolute error was 0.18 eV (20% of the mean size) in rev-vdW-DF2, 0.33 (37%) in r²SCAN+rVV10, 0.18 (21%) in optB88-vdW and 0.27 (30%) in RPBE. These are too few for a pass.", "A lower arrangement may exist. A fragment that is no step's reactant has seldom had such a start.", "Of 161 random states and tops on covered faces, a search twice as long from another seed found one lower by over 0.1 eV for 29 (18%), by 1.12 eV at most, and only a higher one for 25. It found one for 1 of the 2 that had none.", "In 14 random cases with no spin in the narrower cells, VASP's r²SCAN+rVV10 gave the saddles' heights over their two ends within 0.008 eV of this program's on average (1.0% of their mean size), and 0.04 eV at worst."], "search": "The learned potential PET-MAD relaxed 56 starts, and then 32 changes to the lowest. The starts brought the free molecule down onto the layer or into a hole in it, or took its poses from the clean face, so a lower form may lie behind a barrier. Some were set aside, as a spectator rose out of contact with the slab (6 starts); it broke up (2 starts). Another learned potential relaxed the lowest again. DFT relaxed 4 of the proposed structures.", "reaction": "SiH4(g) → SiH4*", "its_energy_eV": {"covered": {"rev-vdW-DF2": -0.25, "r²SCAN+rVV10": -0.25, "optB88-vdW": -0.34, "RPBE": 0.16, "range": "0.50 eV, 200% of their mean size (0.09 eV without RPBE)", "signs": "differ, but only by RPBE's"}, "clean": {"rev-vdW-DF2": -0.21, "r²SCAN+rVV10": -0.21, "optB88-vdW": -0.26, "RPBE": 0.09}}, "rise_from_the_clean_face_eV": {"rev-vdW-DF2": -0.04, "r²SCAN+rVV10": -0.04, "optB88-vdW": -0.08, "RPBE": 0.07, "range": "0.15 eV, of values near zero (0.04 eV without RPBE)", "signs": "differ, but only by RPBE's"}, "in_rev-vdW-DF2": {"bonded": "it lies clear of the slab", "bonded_on_the_clean_face": "no bond to the slab", "bonds_to_the_slab_Å": "none, and the nearest contact is 5.03 Å", "own_bonds_Å": {"Si1–H2": 1.49, "Si1–H3": 1.49, "Si1–H4": 1.49, "Si1–H5": 1.49}, "bader_charge_e": 0.0, "bader_charges_e": {"Si1": 2.62, "H2": -0.65, "H3": -0.66, "H4": -0.65, "H5": -0.66}, "work_function_eV": {"the_layer_alone": 3.71, "with_it": 3.76}, "wavenumbers_cm-1": "38 53 61 135 165 177 871 879 885 941 946 2162 2168 2175 2197", "to_the_nearest_spectators_Å": ["H4–H(l) 2.28", "H3–H(l) 2.62", "H4–H(l) 3.18"], "structure_Å": "Si1 0.00 0.00 5.76; H2 0.20 1.47 5.57; H3 1.32 -0.70 5.75; H4 -0.85 -0.54 4.67; H5 -0.67 -0.24 7.07; H(l) -0.94 -2.70 3.94; H(l) 2.68 -2.31 4.20; H(l) -3.59 -2.14 4.41"}, "notes": ["Some of the clean face's values are from a cell of another width."], "run_times": ["a search for a fragment's layers with the learned potential PET-MAD (272 atoms): 11,290 s on 16 vCPUs (AMD EPYC).", "anneals by molecular dynamics, and relaxations with a learned potential, and not DFT (224 atoms): 123 s on one shared H100.", "relaxations with a learned potential, and not DFT, 2 runs (224 to 229 atoms): 2 to 4 s each on one shared H100.", "rev-vdW-DF2 relaxation of a slab in our DFT code, 8 runs (224 to 229 atoms): 333 to 843 s each on 16 vCPUs (AMD EPYC, Intel Xeon).", "rev-vdW-DF2 single point on a slab in our DFT code, with a search for lower electronic states, 3 runs (224 to 229 atoms): 294 to 541 s each on 32 vCPUs (AMD EPYC, Intel Xeon).", "a search for a fragment's poses with the learned potential PET-MAD (149 atoms): 226 s on 16 vCPUs (AMD EPYC).", "a search for a fragment's poses among spectators with the learned potential PET-MAD (229 atoms): 2,216 s on 16 vCPUs (Intel Xeon).", "r²SCAN+rVV10 single point on a slab in our DFT code, with a search for lower electronic states, 2 runs (224 to 229 atoms): 198 to 232 s each on 32 vCPUs (AMD EPYC).", "optB88-vdW single point on a slab in our DFT code, with a search for lower electronic states, 2 runs (224 to 229 atoms): 59 to 71 s each on 32 vCPUs (AMD EPYC).", "RPBE single point on a slab in our DFT code, with a search for lower electronic states, 2 runs (224 to 229 atoms): 40 to 41 s each on 32 vCPUs (AMD EPYC).", "rev-vdW-DF2 single point on a slab in our DFT code, with a search for lower electronic states (224 atoms): 77 s on 16 vCPUs (Intel Xeon).", "rev-vdW-DF2 force constants of an adsorbate by finite differences in our DFT code (229 atoms): 758 s on 16 vCPUs (AMD EPYC)."]}